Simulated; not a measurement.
{"formula": "Zr4TaFe5", "space_group": "P4/mmm", "property": "magnetic ground state among collinear orders", "method": {"name": "r²SCAN", "program": "dft", "known_error": "On metals of V to Ni other than oxides and halides in our tests, it told rightly whether a magnet has a net moment or is an antiferromagnet in 82 of 96, made strong magnets' net moments 14% too large on average, and gave moments to 13 of 22 that have no magnetic order. Its competing phases and elements may have used any of our builds. Put on one zero, their energies agreed within 0.13 meV per atom in nine of ten, but about one magnetic run in fifty ended in another state."}, "notes": ["The moments are spins alone, and a site's is that within a sphere whose radius is about 0.4 of its atom's shortest bond.", "A label such as Fe1 counts that element's sites, in the structure's order.", "The values with spin–orbit coupling rest on a further run, with no atom moved and the spins started along c. All the others leave it out.", "r²SCAN puts the magnetic metals Cr, Fe and Co too low in energy beside many of their compounds, so one that has been made can seem unstable, most of all where that element is among its competing phases.", "Plain r²SCAN's moments in the antiferromagnetic metals that we tested were about right where the measured ones are large, but 1 to 2 μB too high where those are about 2 μB or less. Plain r²SCAN also gives moments, small or large, to many metals that have no magnetic order."], "caution": "Some of these results are doubtful; see the notes after them.", "structure": {"cell": {"a": 3.14, "c": 15.961}, "sites": [["Zr", "2g", 0, 0, 0.1978], ["Zr", "2g", 0, 0, 0.3991], ["Ta", "1a", 0, 0, 0], ["Fe", "1d", 0.5, 0.5, 0.5], ["Fe", "2h", 0.5, 0.5, 0.091], ["Fe", "2h", 0.5, 0.5, 0.2969]], "relaxed_in": "r²SCAN", "starting_structure": "a guess, made by putting other elements into a known structure and scaling its cell"}, "values": {"magnetic_order": "antiferromagnetic", "kind_of_order_is_decided_in_this_method": true, "net_moment_μB_per_formula_unit": 0.0, "site_moments_μB": {"Fe1": [1.45, -1.45], "Fe2": [1.5, -1.5], "Fe3": [1.44, -1.44]}, "with_spin_orbit": {"sizes_of_spin_moments_μB": {"Fe": 1.46}}, "without_it_on_the_same_k_points": {"sizes_of_spin_moments_μB": {"Fe": 1.46}}, "list_of_orders": [{"order": "spins opposed in all of the Fe2–Fe2 pairs at 2.88 Å, none of the Fe1–Fe1 pairs at 3.17 Å and none of the Fe2–Fe3 pairs at 3.30 Å (1.7 to 2.0 μB on Fe)", "energy_meV_per_magnetic_atom": -8.9}, {"order": "the ground state's order (spins opposed in none of the Fe2–Fe2 pairs at 2.88 Å, half of the Fe1–Fe1 pairs at 3.17 Å and none of the Fe2–Fe3 pairs at 3.30 Å)", "energy_meV_per_magnetic_atom": -8.0}, {"order": "spins opposed in all of the Fe2–Fe2 pairs at 2.88 Å, none of the Fe1–Fe1 pairs at 3.17 Å and half of the Fe2–Fe3 pairs at 3.30 Å (1.6 to 2.1 μB on Fe)", "energy_meV_per_magnetic_atom": -2.6}, {"order": "parallel spins on Fe1, Fe2 and Fe3 with Zr1, Zr2 and Ta opposed (1.8 μB on Fe)", "energy_meV_per_magnetic_atom": 0}]}, "ground_state": {"method": "r²SCAN", "program": "dft", "energy_above_hull_meV_per_atom": 120}, "notes_on_the_results": {"notes": ["By their coarse meshes of k-points, the list's energies can be several meV off.", "Spins are parallel out to 2.90 Å, and opposed in half of the Fe1–Fe1 pairs at 3.14 Å and in half of the Fe2–Fe2 pairs at 3.14 Å. The spins form alternating (100) layers, 3.1 Å apart.", "This is the lowest state found from 36 collinear starts. The list's distances and energies, per Fe, are from rougher runs with fewer k-points, on the structure relaxed from parallel spins. With the two compared states relaxed and with the full k-points, this state lies 19.0 meV per Fe below the state whose large Fe spins are parallel. The order that is lowest in the list ends 10.0 meV per Fe above this one. The list leaves out further states, from +0.3 up.", "In its magnetic order, a distortion strains the crystal by up to 1.0%, which is averaged out in the structure that is given."]}}